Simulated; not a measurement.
{"formula": "K4MnRu4(CO3)8·8H2O", "space_group": "P-1", "property": "Mössbauer parameters", "of": {"nucleus": "99Ru"}, "method": {"name": "r²SCAN+rVV10", "program": "dft", "known_error": "In our tests its isomer shifts missed 11 measured ones by 0.06 mm/s on average, of a range of 1.9."}, "notes": ["The hyperfine field rests on the calculated magnetic order, leaves out its orbital and dipolar parts, which can be as large, and isn't given as a value. In our tests on two oxides, with parallel spins, it was 0.9 and 2.9 times the measured one.", "The isomer shift is against Ru metal, from the density at the nucleus by a straight line that is fitted to the measured shifts of 11 sites. Four of those are complex ions, which we calculated in salts of our own choice. We haven't compared this nucleus's calculated couplings with measured ones.", "The gradients are those of the magnetic state, whose order, uneven filling of the orbitals or slight distortion can give a site a gradient or an asymmetry that the structure's symmetry forbids.", "The gradient at Ru depends on how its open d shell is filled, which spin–orbit coupling, left out here, can change. In our tests on four salts of Fe with nearly degenerate d orbitals, the splittings were mostly 1.6 to 3 times too large.", "Where the asymmetry is near 1, the signs and Vzz's axis say little.", "The remaining notes are on the crystal's structure and ground state.", "r²SCAN+U+rVV10 can choose the wrong magnetic order, or give one to a crystal that really has none."], "caution": "Some of these results are doubtful; see the notes after them.", "structure": {"cell": {"a": 8.611, "b": 8.868, "c": 9.786, "alpha": 91.09, "beta": 109.57, "gamma": 91.75}, "sites": [["K", "2i", 0.1495, 0.8532, 0.6716], ["K", "2i", 0.1963, 0.6043, 0.2697], ["Mn", "1a", 0, 0, 0], ["Ru", "2i", 0.4571, 0.0523, 0.586], ["Ru", "2i", 0.462, 0.4507, 0.0892], ["H", "2i", 0.0214, 0.3047, 0.0709], ["H", "2i", 0.107, 0.2039, 0.6584], ["H", "2i", 0.0882, 0.3499, 0.5738], ["H", "2i", 0.1402, 0.2815, 0.9809], ["H", "2i", 0.2709, 0.5234, 0.6267], ["H", "2i", 0.3154, 0.0523, 0.9925], ["H", "2i", 0.3048, 0.9373, 0.1079], ["H", "2i", 0.3176, 0.4052, 0.5303], ["C", "2i", 0.1891, 0.973, 0.3243], ["C", "2i", 0.1889, 0.5818, 0.8711], ["C", "2i", 0.4094, 0.2412, 0.8441], ["C", "2i", 0.4567, 0.261, 0.3634], ["O", "2i", 0.0252, 0.2747, 0.6088], ["O", "2i", 0.0394, 0.2421, 0.9922], ["O", "2i", 0.0445, 0.6211, 0.8078], ["O", "2i", 0.051, 0.992, 0.2306], ["O", "2i", 0.2187, 0.0156, 0.4583], ["O", "2i", 0.2289, 0.5163, 0.9954], ["O", "2i", 0.2316, 0.4747, 0.5308], ["O", "2i", 0.2561, 0.9609, 0.0055], ["O", "2i", 0.3049, 0.908, 0.2879], ["O", "2i", 0.3026, 0.6085, 0.8125], ["O", "2i", 0.355, 0.1231, 0.7656], ["O", "2i", 0.3909, 0.2525, 0.9708], ["O", "2i", 0.4071, 0.3747, 0.2882], ["O", "2i", 0.4418, 0.2546, 0.4916], ["O", "2i", 0.4769, 0.8496, 0.6831], ["O", "2i", 0.4821, 0.3496, 0.7995]], "relaxed_in": "r²SCAN+U+rVV10 (U = 1.7 eV on Mn)", "starting_structure": "a measured one from the Crystallography Open Database"}, "values": {"sites": {"Ru1": {"isomer_shift_mm_per_s": -0.42, "quadrupole_coupling_mm_per_s": 0.2, "Vzz_1e21_V_per_m2": 2.58, "asymmetry": 0.75, "Vzz_axis": "at 74° to its shortest bond (to O)", "contact_hyperfine_field_T": null}, "Ru2": {"isomer_shift_mm_per_s": -0.41, "quadrupole_coupling_mm_per_s": 0.12, "Vzz_1e21_V_per_m2": 1.61, "asymmetry": 0.98, "contact_hyperfine_field_T": null}}, "mean_isomer_shift_mm_per_s": -0.41}, "ground_state": {"method": "r²SCAN+U+rVV10", "program": "dft", "energy_above_hull_meV_per_atom": 3, "magnetic_order": "ferromagnetic", "kind_of_order_is_decided_in_this_method": false}, "notes_on_the_results": {"notes": ["The parameters are for atoms at rest. Velocities are for the γ ray of 89.4 keV. They are calculated without the U, on the structure and in the magnetic order that r²SCAN+U+rVV10 gave. The coupling is eQVzz, for the excited level's tabulated quadrupole moment Q of +231 mb (Stone, IAEA, INDC(NDS)-0833, 2021). A site's number counts its element's sites in the structure's order.", "At Ru1 the calculation gives a contact hyperfine field of −33.0 T, counted as positive along the crystal's net spin moment.", "At Ru2 the asymmetry is so near 1 that the quadrupole coupling and Vzz have no sign.", "At Ru2 the calculation gives a contact hyperfine field of −33.5 T, counted as positive along the crystal's net spin moment.", "By Löwdin's projections, Ru1's d orbitals hold 6.51 electrons, and dxy + dx²−y² − (dxz + dyz)/2 − dz² is −0.31, with z along the axis of Vzz; Ru2's d orbitals hold 6.51 electrons, and dxy + dx²−y² − (dxz + dyz)/2 − dz² is −0.08, with z along the axis of Vzz. These counts move charge from anions to cations, so they compare only between sites with like neighbours, and to about 0.03 electron. A positive imbalance makes Vzz more positive, but uneven p orbitals, which aren't counted, often outweigh it.", "The remaining notes are on the crystal's structure and ground state.", "The magnetic order is undecided, since the lowest states are too close to rank with confidence.", "The crystal has moments on Ru, which has no U, and in our tests on such compounds the gap in r²SCAN+U+rVV10 was typically a third of HSE06's.", "The ground state leaves out spin–orbit coupling, which is strong on Ru, and can change or remove the moments, and with them the order and any gap."]}, "run_times": {"this_property": ["r²SCAN+rVV10 single point, 2 runs (65 atoms, spin-polarised): 19 s (18 k-points) and 65 s (72 k-points) on 16 vCPUs (AMD EPYC).", "r²SCAN+rVV10 single point with electric field gradients (65 atoms, 72 k-points, spin-polarised): 2.4 min on 16 vCPUs (AMD EPYC).", "r²SCAN+rVV10 single point (65 atoms, 72 k-points, spin-polarised): 3.3 min on 16 vCPUs (AMD EPYC).", "Together these used 1.9 vCPU-hours."]}}